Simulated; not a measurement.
{"film": "amorphous In–Zn oxide (In:Zn = 5:1)", "defect": "one added H", "method": "Plane-wave PAW DFT in VASP 6.6.1, with the potentials In_d, Ga_d_GW, Zn, O and H, at 450 eV, in a periodic amorphous cell of about 72 metal atoms, made self-consistent at the one k-point (¼, ¼, ¼). Each run begins with a rough one in PBEsol, which in a charged cell gives a BRMIX warning, as it starts from neutral atoms. Every run is a single point at a structure that r²SCAN relaxed in our DFT code, in a cell that a learned potential had quenched. A defect's structure is a minimum from a search about one site. It needn't be the lowest there, nor its charge the stable one. The cell has one defect for about 100 O, and a uniform background cancels any charge. Its O are matched to the perfect film's by the least movement, which also names any vacant site, and a distance from the defect is from the nearest of that site and its H. r²SCAN and LAK are meta-GGAs, and HSE06 is a screened hybrid. A shift is a core electron's binding energy, as XPS sees it, less its element's mean in the perfect cell. An initial-state shift has no hole, and is that of the depth of r²SCAN's 1s level, for the metals too. A shift with the hole comes from the cost in total energy of taking an electron from one atom's O 1s, In 3d, Ga 2p or Zn 2p shell and out of the cell, while the valence electrons relax, without spin, and the atoms and the other core electrons are held. That cost less the 1s level's depth is set against its mean over eight O, or two atoms of that metal, drawn at random from the perfect cell, and the difference is added to the initial-state shift. A defect's cell is aligned with the perfect one on the levels of the half of the atoms that lie furthest from the defect. The atoms described are any hydroxyl's O, the nearest metal to any H on metal and, where electrons are trapped, the nearby metal or pair of metals whose spheres gain most s electrons in r²SCAN. Beside an H, those must also match the metals that hold the electrons in our DFT code. If that leaves no O or no metal, the most changed one is added, which is that within 4 Å whose 1s level the defect moves most, up or down. In, Ga and Zn count as bonded to O within 2.65, 2.35 and 2.5 Å, and to H within 2.45, 2.2 and 2.25, and H to O within 1.3.", "film's_making": "The film is modelled by 7 cubic, periodic and stoichiometric cells of 174 atoms, with no surface and no hydrogen of their own. A learned potential cooled each from a melt, at 30 K/ps from 1,900 to 700 K, at no pressure. Most compositions were cooled more slowly, but those like this one then tend to crystallise. 1 more of this film's cells was dropped for beginning to crystallise. r²SCAN relaxed the cells to zero pressure, though a cube keeps a shear stress of about 1 GPa, and aged them: it put a vacancy (neutral, and +2) or a proton at each O, or a hydride beside each metal atom, relaxed, undid that and relaxed again, and kept any form that was over 0.04 eV lower with no O–O or metal–metal bond. A wider search can still find lower ones. A sputtered or ALD film isn't made so, and its structure may differ.", "known_errors": "An initial-state shift can have the wrong sign beside a defect: in our first 450 or so defects, r²SCAN's hole added 0.4 to 1.0 eV at a hydroxyl, and took 0.3 to 1.0 eV from a metal with trapped electrons, 0.2 ± 0.1 from a hydride's metal and 0.1 ± 0.2 from an O beside a vacancy. Beside a charged defect that was alone, with no free carriers, the shifts would be roughly 0.2 eV higher for each positive charge and lower for each negative one, which can be 100% of them, and that isn't added. The few drawn atoms leave the zero of the shifts with a hole unsure by about 0.04 eV, or 8% of a shift of 0.5 eV. In five defects' cells, a cutoff of 600 eV or four k-points moved r²SCAN's shifts by at most 0.01 eV, or 2% of their mean size. Between gases, such shifts were within about 5% of those of PySCF with all electrons, though each metal had only two or three gases. No larger cell was tried, and no second code has repeated a film.", "lab_check": "Against hydroxyls' measured O 1s shifts in eight crystalline hydroxides and oxyhydroxides, r²SCAN's were 14% (0.16 eV) off on average, mostly too small, which passes our bar of 25%. LAK's and HSE06's were 12% off. In amorphous InGaZnO₄, ZnGa₂O₄ and ZnAl₂O₄, seven separations of O 1s from a metal's line, less the same in that metal's own oxide, were 92% (0.23 eV) off in r²SCAN, which misses that bar, though the sources themselves scatter by 0.1 to 0.3 eV. The shifts of metal–metal bonds in GaSe and InSe had the right sign and were 33% too small, but are too few for a test. No shift at a vacancy or a hydride was checked.", "series": "XPS shifts: added H atoms in amorphous In–Zn oxide (In:Zn = 5:1)", "cell": {"name": "cell 5, site 113", "atoms_with_no_defect": "In60 Zn12 O102", "side_Å": 13.24, "film's_density_g/cm³": 6.63}, "charge": "−1", "hydrogen_is": "a hydroxyl", "atoms_within_4_Å_of_the_defect_or_described_below,_by_their_numbers_in_this_cell,_xyz_in_Å": "H 174: 0.00 0.00 0.00; O 113: -0.14 -0.90 -0.34; O 105: 0.06 1.62 0.71; Zn 62: 1.02 -2.26 0.51; In 36: 1.34 0.68 2.13; In 31: -1.86 1.81 -0.31; In 13: -0.71 -0.81 -2.45; O 85: -2.28 0.33 -1.65; O 103: 2.52 -0.85 1.04; O 99: -0.54 -0.12 2.90; In 2: 1.54 2.65 -0.39; O 117: -3.08 0.64 1.10; In 50: -2.26 -1.17 2.17; O 125: 1.25 -1.48 -2.79; O 106: -0.28 2.96 -1.68; O 144: 3.15 1.05 -0.90; O 169: -0.36 -3.67 -0.29; In 42: 3.47 -1.08 -0.95; O 121: 0.80 -2.97 2.36; O 168: 2.82 2.17 1.63; O 170: 2.50 -2.94 -0.73; O 151: 1.84 1.55 -3.17", "about_this_form": ["In r²SCAN this form's highest filled level lies over the conduction edge or within 0.3 eV of it, so in a larger cell the band may take its electrons.", "The perfect film here is a lower form of the cell, to which the search for this defect led, though the drawn atoms are the first form's.", "Its H is bonded as at charge +1, and metals nearby trap the two further electrons. Except in Ga-rich films with no In, such forms nearly always lie over their site's form at +1 in HSE06, even with the Fermi level at the conduction edge.", "The film doesn't go back once this defect is undone, so its changes include a lasting rearrangement."], "atoms": [{"line": "O 1s of atom 113", "is": "a hydroxyl's O", "neighbours_(and_how_many_O_each_metal_has)": "Zn at 1.97 Å (5 O), In at 2.18 Å (5 O); H at 0.974 Å", "from_the_defect_Å": 0.97, "in_the_perfect_film": "In at 2.04 Å (5 O), In at 2.06 Å (6 O), In at 2.10 Å (5 O)", "moved_from_there_Å": 2.41, "initial-state_shift_in_r²SCAN_eV": 0.0, "of_which_the_change_from_the_perfect_film_eV": 0.41, "shift_with_the_hole_eV": {"r²SCAN": 0.72, "LAK": 0.83, "HSE06": 0.64}}, {"line": "In 3d of atom 50", "is": "a metal with a share of the trapped electrons", "neighbours": "O at 2.14, 2.25, 2.26 and 2.27 Å; nearest metal In at 3.03 Å", "from_the_defect_Å": 3.35, "in_the_perfect_film": "O at 2.04, 2.08, 2.15, 2.20 and 2.22 Å; nearest metal In at 3.10 Å", "moved_from_there_Å": 0.32, "s_electrons_gained_in_r²SCAN": 0.12, "initial-state_shift_in_r²SCAN_eV": 0.47, "of_which_the_change_from_the_perfect_film_eV": 0.38, "shift_with_the_hole_eV": {"r²SCAN": -0.49, "LAK": -0.52, "HSE06": -0.59}}], "other_atoms_within_4_Å": {"columns": "the atom (and its neighbours), its distance from the defect in Å, its initial-state shift in r²SCAN, and the change in that from the perfect film, in eV", "rows": ["O 105 (In4) 1.77 0.24 0.06", "Zn 62 (5 O, was 4 O) 2.53 -0.38 -0.73", "In 36 (6 O) 2.61 0.04 0.08", "In 31 (6 O) 2.61 0.10 0.07", "In 13 (5 O, was 4 O) 2.67 -0.10 -0.40", "O 85 (In4, was In3) 2.83 0.02 -0.12", "O 103 (In3Zn) 2.86 -0.16 -0.35", "O 99 (In4) 2.95 0.09 -0.12", "In 2 (6 O) 3.09 0.42 0.03", "O 117 (In3Zn) 3.34 0.38 0.17", "O 125 (In3) 3.39 -0.03 -0.46", "O 106 (In4) 3.41 0.09 0.14", "O 144 (In4) 3.45 0.29 -0.04", "O 169 (InZn3) 3.70 -0.39 -0.21", "In 42 (5 O) 3.76 0.38 -0.05", "O 121 (In2Zn2) 3.88 -0.30 -0.09", "O 168 (In4) 3.92 0.05 0.01", "O 170 (In3Zn) 3.93 0.32 -0.12", "O 151 (In3) 3.98 -0.37 -0.09"]}, "initial-state_shifts_in_r²SCAN_of_the_cell's_101_O_other_than_a_hydroxyl's": {"mean_change_from_the_perfect_film_of_the_13_within_4_Å_eV": -0.09, "greatest_eV": {"here": 0.75, "at_the_same_sites_in_the_perfect_film": 0.79}, "number_over_+0.8_eV": {"here": 0, "at_the_same_sites_in_the_perfect_film": 0}}, "rough_addition_to_the_shifts_beside_the_defect_if_it_were_alone,_with_no_background_or_free_carriers,_as_a_point_charge_in_the_film's_calculated_static_permittivity_eV": -0.17, "mean_seconds_for_one_hole_on_16_vCPUs,_with_the_last_two_starting_from_r²SCAN's_orbitals": {"the start in PBEsol": 226, "r²SCAN": 353, "LAK": 484, "HSE06": 2130}, "run_times": ["r²SCAN ground state, with core levels and field gradients, in VASP, 2 runs (174 to 175 atoms): 374 to 499 s each on 16 vCPUs (AMD EPYC, Intel Xeon).", "single points with a core hole in r²SCAN, then LAK, then HSE06, in VASP, 2 runs (175 atoms): 2,823 to 3,565 s each on 16 vCPUs (AMD EPYC, Intel Xeon).", "LAK ground state, with core levels and field gradients, in VASP (175 atoms): 557 s on 16 vCPUs (Intel Xeon).", "HSE06 ground state, with core levels and field gradients, in VASP (175 atoms): 2,512 s on 16 vCPUs (AMD EPYC)."]}